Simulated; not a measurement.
{"formula": "Na3Mg2CoO6", "space_group": "C2/m", "property": "magnetic ground state among collinear orders", "method": {"name": "r²SCAN+U (U = 2.3 eV on Co)", "program": "dft", "known_error": "On oxides and halides with a U in our tests, it told rightly whether a magnet has a net moment or is an antiferromagnet in 158 of 184, missed measured ordered moments by 0.3 μB on average, and gave an order to 10 of 11 that really have none. Its competing phases and elements may have used any of our builds. Put on one zero, their energies agreed within 0.13 meV per atom in nine of ten, but about one magnetic run in fifty ended in another state."}, "notes": ["The moments are spins alone, and a site's is that within a sphere whose radius is about 0.4 of its atom's shortest bond.", "In our tests on oxides, the gap in r²SCAN with a U missed measured ones by 0.5 eV on average, and was about as often too wide as too narrow."], "caution": "Some of these results are doubtful; see the notes after them.", "structure": {"cell": {"a": 5.155, "b": 8.973, "c": 5.571, "beta": 108.13}, "sites": [["Na", "2a", 0, 0, 0], ["Na", "4g", 0, 0.3323, 0], ["Mg", "4h", 0, 0.1674, 0.5], ["Co", "2d", 0, 0.5, 0.5], ["O", "4i", 0.2629, 0, 0.6952], ["O", "8j", 0.2209, 0.3458, 0.7005]], "relaxed_in": "r²SCAN+U (U = 2.3 eV on Co)", "starting_structure": "a calculated one from the Alexandria database"}, "values": {"magnetic_order": "antiferromagnetic", "kind_of_order_is_decided_in_this_method": true, "net_moment_μB_per_formula_unit": 0.0, "site_moments_μB": {"Co": [1.85, -1.85]}, "list_of_orders": [{"order": "the ground state's order (spins opposed in all of the Co–Co pairs at 5.16 Å, half at 5.17 Å and all at 5.57 Å)", "energy_meV_per_magnetic_atom": -1.8}, {"order": "spins opposed in none of the Co–Co pairs at 5.16 Å, all at 5.17 Å and all at 5.57 Å", "energy_meV_per_magnetic_atom": -1.7}, {"order": "spins opposed in all of the Co–Co pairs at 5.16 Å, half at 5.17 Å and none at 5.57 Å", "energy_meV_per_magnetic_atom": -1.1}, {"order": "spins opposed in none of the Co–Co pairs at 5.16 Å, all at 5.17 Å and none at 5.57 Å", "energy_meV_per_magnetic_atom": -1.0}, {"order": "parallel spins", "energy_meV_per_magnetic_atom": 0}]}, "ground_state": {"method": "r²SCAN+U", "program": "dft", "energy_above_hull_meV_per_atom": 37}, "notes_on_the_results": {"notes": ["By their coarse meshes of k-points, the list's energies can be several meV off.", "Spins are opposed in all of the Co–Co pairs at 5.16 Å and in half at 5.17 Å. The spins form alternating (1 1 −1) layers, 3.9 Å apart.", "This is the lowest state found from seven collinear starts. The list's distances and energies, per Co, are from rougher runs with fewer k-points, on the structure relaxed from parallel spins. With the full k-points, and relaxed only where that promised a gain, this state lies 1.8 meV per Co below parallel spins. Relaxing this order promised next to no gain, so its structure is the one to which the parallel start relaxed. The list leaves out further states, from −0.5 up.", "The electrons with a U may settle in several states, and this is the lowest that a search found in this cell. The orbitals with a U have less symmetry than the starting structure, and the atoms were free to follow. A run that starts from free atoms' orbitals, with high parallel spins, ends instead in another insulating state. That lies 3 meV per atom above the lowest state that a search of the orbitals finds, with both on a starting guess that a learned potential had relaxed and DFT hadn't."]}}